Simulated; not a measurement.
{"formula": "LaPdCu2", "space_group": "Cmcm", "property": "optical response and colour of a metal", "method": {"name": "r²SCAN", "program": "dft", "known_error": "In our tests on 21 metals, its reflectance near 633 nm missed the measured one by 4 percentage points in the median, but by 19 to 28 in copper, TiN and AuAl₂, and in an earlier test by 38 in VN."}, "notes": ["The spectrum is that of independent particles, without local fields or spin–orbit coupling. The free electrons' damping isn't calculated, but taken as 0.1 eV. The transitions between bands are smeared by 0.1 eV, and their lifetimes, which would smooth peaks and dips, are left out.", "A reflectance is a flat surface's at normal incidence, and the colour is that of its mirror reflection in daylight. They and ε are means over polarisations. The film is free-standing and has that mean ε, and the sunlight is AM1.5G. The sphere is far smaller than the wavelength, and a value for a range is a mean over photon energy.", "r²SCAN puts the filled d bands of Cu too high, so any transitions from them begin too low, in a true metal by some tenths of an eV. r²SCAN misplaces the f levels of La, so the transitions from or to them are unreliable.", "The lowest plasmon is taken as the first energy at which ε₁ rises through zero with an ε₂ under 2, or under 5 if that zero is sharp. The strongest peak of energy loss can lie far higher. Over 8 eV ε₁ often grazes zero, so the plasmon can be many eV wide, and another zero could have counted. Its energy hasn't been tested against measurement."], "structure": {"cell": {"a": 4.401, "b": 9.954, "c": 6.737}, "sites": [["La", "4c", 0, 0.0897, 0.25], ["Pd", "4c", 0, 0.7968, 0.25], ["Cu", "8f", 0, 0.38, 0.0662]], "relaxed_in": "r²SCAN", "starting_structure": "a calculated one from the Alexandria database"}, "values": {"unscreened_plasma_energy_of_free_electrons_eV": 3.9, "least_unscreened_plasma_energy_over_polarisations_eV": 2.82, "polarisation_of_plasmon_and_onset": "along a", "lowest_plasmon_eV": 11.87, "interband_onset_eV": null, "reflectance_percent": {"450 nm": 51, "550 nm": 51, "633 nm": 55, "650 nm": 56}, "permittivity_at_633_nm": {"ε1": -3.0, "ε2": 16}, "interband_ε2": {"0.5 eV": 62, "0.75 eV": 40, "1 eV": 31, "1.25 eV": 33, "1.5 eV": 22, "2 eV": 16, "3 eV": 12, "5 eV": 7.3}, "plasmonic_quality_−ε1/ε2_at_633_nm": 0.18, "colour_CIELAB": {"L*": 77, "a*": 4, "b*": 1, "C*": 4}, "sunlight_absorbed_by_an_opaque_piece_percent": 41, "daylight_through_a_10_nm_film_percent": 29, "width_of_hyperbolic_range_eV": 0.0, "absorption_of_a_small_sphere_in_water_um2_per_um3": {"400 to 700 nm": 18, "700 to 1350 nm": 5.6}, "mean_interband_ε2_from_800_to_2500_nm": 36}, "ground_state": {"method": "r²SCAN", "program": "dft", "energy_above_hull_meV_per_atom": 58, "magnetic_order": "none"}, "notes_on_the_results": {"notes": ["The free electrons' plasma energy is 3.90 eV (4.4 along a, 2.8 along b and 4.3 along c). The plasmon is given for light polarised along a, where the crystal conducts best. That polarisation's ε₁ first rises through zero at 0.95 eV, but with an ε₂ of 37 that is too damped to count as a plasmon. The lowest zero that is sharp, or has little loss, is the plasmon at 11.87 eV.", "For light polarised along a, the ε₂ of the transitions between bands is already over 1 at 0.3 eV, the lowest energy that is looked at, so no onset is given. A clear window, in which it stays under 1 just above the plasmon, is looked for only where the plasmon lies under 5 eV.", "At 633 nm, by axis, ε is −7.5 + 18i along a, 3.1 + 16i along b and −4.7 + 14i along c. Depending on the polarisation, it reflects 61% along a, 47% along b and 56% along c, a contrast of 14 points.", "The absorption of a small sphere of it in water has no strong, clear peak between 0.5 and 5 eV, but rises to 72 μm² per μm³ by 5 eV. The sphere's plasmon needs ε₁ near −3.5 and a small ε₂.", "From 1.74 eV to 2.74 eV, ε₁ is negative for one polarisation and positive for another, and that is the widest of several such stretches. But to count as hyperbolic it has to be larger in size than ε₂ in both, and no such range is 0.05 eV wide. Within that stretch it comes nearest at 2.12 eV, where ε is −5.8 + 15i along a, 3.7 + 17i along b and −3.0 + 13i along c."]}, "run_times": {"this_property": ["r²SCAN single point with independent-particle optics (8 atoms, 480 k-points, 240-point k-mesh for the optics, 146 bands, k·p interpolation between the k-points): 2.0 min on 4 vCPUs (AMD EPYC)."]}}